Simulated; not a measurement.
{"formula": "C6H6BrN5", "space_group": "P2_1", "property": "orbital make-up of the electronic states", "method": {"name": "r²SCAN+rVV10, with Löwdin's projections of the states", "program": "our DFT code", "known_error": "In our tests on 61 crystals, our DFT code and VASP agreed within 0.05 eV on a centre and 1 point on a share nine times in ten, but another choice of orbitals often changes a share by 10 to 60% of itself, and typically moves a centre by 0.1 eV, or by 0.3 for an early metal's d and 0.7 for a metal's p."}, "notes": ["Our DFT code projects the states on free atoms' orbitals, made orthogonal by Löwdin's method, and our own script averages over energy, so counts and shares are approximate.", "A shell's centre is the mean energy of the middle 80% of its filled states, over all its element's atoms, and its marks are the means around their 10% and 90% points. Its count includes its share of the bonds, so a formally empty shell has one too.", "Energies are from the valence-band top, and states are counted down to −12 eV. A shell may have gaps between its marks, so its centre is a mean and needn't be a level. Weight in a distant band can pull a mark far out, and the centre too.", "The shares of the highest filled and the lowest empty state are means over any states that are degenerate with them. Those within 0.3 eV can differ, since a flatter band nearby can outweigh that state.", "The rest of the states lies in shells that aren't named, such as most elements' outer s, or in no orbital, as between the atoms.", "These states are calculated without spin–orbit coupling, which would split Br 4p.", "The remaining notes are on the crystal's structure and ground state.", "In a crystal of molecules, the gap in r²SCAN+rVV10 was typically 35 to 45% narrower than by G₀W₀ in our tests."], "caution": "Some of these results are doubtful; see the notes after them.", "values": {"filled_shells": {"C 2p": {"electrons_per_atom": 2.6, "centre_eV": -5.33, "lower_mark_eV": -9.5, "upper_mark_eV": -1.7}, "H 1s": {"electrons_per_atom": 0.6, "centre_eV": -6.61, "lower_mark_eV": -10.1, "upper_mark_eV": -4.0}, "N 2p": {"electrons_per_atom": 3.2, "centre_eV": -4.98, "lower_mark_eV": -10.4, "upper_mark_eV": -1.5}, "Br 4p": {"electrons_per_atom": 5.7, "centre_eV": -0.41, "lower_mark_eV": -0.9, "upper_mark_eV": -0.1}}, "shares_within_0.3_eV_of_the_valence_band_top_percent": {"Br 4p": 93, "C 2p": 3, "N 2p": 2, "the rest": 1}, "shares_within_0.3_eV_of_the_conduction_band_bottom_percent": {"C 2p": 60, "N 2p": 36, "Br 4p": 1, "the rest": 3}, "shares_of_the_highest_filled_state_percent": {"Br 4p": 96, "N 2p": 2, "C 2p": 1, "the rest": 1}, "shares_of_the_lowest_empty_state_percent": {"C 2p": 60, "N 2p": 36, "the rest": 3}}, "structure": {"cell": {"a": 4.734, "b": 7.715, "c": 10.923, "beta": 90.15}, "sites": [["C", "2a", 0.0052, 0, 0.1911], ["C", "2a", 0.0761, 0.1618, 0.1476], ["C", "2a", 0.0927, 0.7643, 0.3422], ["C", "2a", 0.1494, 0.9353, 0.2931], ["C", "2a", 0.3581, 0.0361, 0.3493], ["C", "2a", 0.4181, 0.1973, 0.3026], ["H", "2a", 0.0245, 0.7193, 0.9317], ["H", "2a", 0.1572, 0.4266, 0.8563], ["H", "2a", 0.2579, 0.1609, 0.7656], ["H", "2a", 0.3314, 0.3751, 0.1668], ["H", "2a", 0.4718, 0.9889, 0.4285], ["H", "2a", 0.4247, 0.7834, 0.6584], ["N", "2a", 0.0862, 0.0082, 0.6314], ["N", "2a", 0.1097, 0.1546, 0.6947], ["N", "2a", 0.1255, 0.5291, 0.4434], ["N", "2a", 0.2406, 0.6866, 0.4299], ["N", "2a", 0.2774, 0.2544, 0.2038], ["Br", "2a", 0.4523, 0.6202, 0.0858]], "relaxed_in": "r²SCAN+rVV10", "starting_structure": "a measured one from the Crystallography Open Database"}, "ground_state": {"method": "r²SCAN+rVV10", "program": "our DFT code", "energy_above_hull_meV_per_atom": 274, "magnetic_order": "none"}, "notes_on_the_results": {"notes": ["What a shell has below the lowest energy that is counted, as in the 2s bands of N, O and F, is left out, so its count can be short. That limit may run through a band here, so the marks and centres of H 1s and N 2p may depend on it."]}, "run_times": {"this_property": ["Our DFT code, r²SCAN+rVV10 single point with density of states (36 atoms, 72 k-points, 420-point k-mesh for the density of states): 65 s on 16 vCPUs (AMD EPYC)."]}}